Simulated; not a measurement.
{"formula": "V2WIr3", "space_group": "P4/mmm", "property": "Bader charges", "method": {"name": "r²SCAN, with Bader's analysis of the density", "program": "our DFT code", "known_error": "In our tests on over 100 crystals, our DFT code's and VASP's mean charges of an element differed by 0.01 e in the median, and by about 0.3 e at most, in perchlorates, where our DFT code's match a calculation with all the electrons."}, "notes": ["Sites are numbered by element in the order of the structure's list, and are given only where an element's atoms differ by 0.05 e or more.", "A Bader charge is not an oxidation state: in a salt it's usually smaller, and in an alloy it also counts how the atoms share the space.", "Our own script averages the atoms' charges, and gives any maximum of the density on a bond between two like atoms of a non-metal or metalloid to those atoms.", "Electrons between the atoms, as in an electride, count as an atom's unless the density has a maximum there.", "The values leave out spin–orbit coupling."], "structure": {"cell": {"a": 2.748, "c": 11.179}, "sites": [["V", "2g", 0, 0, 0.3376], ["W", "1a", 0, 0, 0], ["Ir", "1d", 0.5, 0.5, 0.5], ["Ir", "2h", 0.5, 0.5, 0.1741]], "relaxed_in": "r²SCAN", "starting_structure": "a calculated one from the Alexandria database"}, "values": {"mean_charges_e": {"V": 1.18, "W": 0.92, "Ir": -1.09}, "charges_of_unlike_sites_e": {"Ir1": -1.18, "Ir2": -1.05}, "mean_basin_volumes_Å3": {"V": 9.2, "W": 12.9, "Ir": 17.7}}, "ground_state": {"method": "r²SCAN", "program": "our DFT code", "energy_above_hull_meV_per_atom": 41, "magnetic_order": "none"}, "run_times": {"this_property": ["Our DFT code, r²SCAN single point with Bader charges (6 atoms, 1,296 k-points): 16 s on 4 vCPUs (AMD EPYC)."]}}